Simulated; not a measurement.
{"formula": "C21H14BrNO", "space_group": "P-1", "property": "band gap", "method": {"name": "HSE06, without phonons or spin–orbit coupling, but for the values that name the coupling", "program": "dft", "known_error": ""}, "notes": ["HSE06's band edges were sought on its k-mesh, at points where the ground state's bands lie at or near their edges, and where its own levels pointed to a narrower gap. So a place that symmetry doesn't fix is usually taken from those bands, and is only rough.", "Coordinates of k are in the reciprocal axes of the conventional cell."], "values": {"band_gap_eV": 2.28, "gap_type": "indirect, but nearly direct", "valence_top_at": "near k = (0.1, 0.29, 0.25)", "conduction_bottom_at": "zone-boundary point k = (0.5, 0, 0)", "least_direct_gap_eV": 2.31, "least_direct_gap_at": "zone-boundary point k = (0, 0.5, −0.5)", "band_gap_with_spin_orbit_eV": 2.28}, "structure": {"cell": {"a": 7.223, "b": 9.257, "c": 12.693, "alpha": 95.81, "beta": 98.66, "gamma": 112.07}, "sites": [["C", "2i", 0.0021, 0.3946, 0.2929], ["C", "2i", 0.0165, 0.1316, 0.3757], ["C", "2i", 0.0637, 0.8835, 0.733], ["C", "2i", 0.071, 0.7519, 0.7759], ["C", "2i", 0.0858, 0.4113, 0.4013], ["C", "2i", 0.0914, 0.2788, 0.4415], ["C", "2i", 0.1539, 0.7647, 0.8899], ["C", "2i", 0.204, 0.8885, 0.9711], ["C", "2i", 0.2172, 0.3564, 0.9281], ["C", "2i", 0.2466, 0.6132, 0.0122], ["C", "2i", 0.2619, 0.4704, 0.019], ["C", "2i", 0.2817, 0.8779, 0.079], ["C", "2i", 0.298, 0.7388, 0.0996], ["C", "2i", 0.318, 0.8183, 0.295], ["C", "2i", 0.349, 0.0121, 0.1679], ["C", "2i", 0.3769, 0.7224, 0.2119], ["C", "2i", 0.376, 0.985, 0.2754], ["C", "2i", 0.396, 0.1673, 0.1493], ["C", "2i", 0.4493, 0.112, 0.3601], ["C", "2i", 0.4715, 0.2932, 0.2351], ["C", "2i", 0.4976, 0.2656, 0.3407], ["H", "2i", 0.0082, 0.5037, 0.7385], ["H", "2i", 0.0222, 0.0293, 0.408], ["H", "2i", 0.1196, 0.9992, 0.7831], ["H", "2i", 0.1434, 0.5254, 0.4534], ["H", "2i", 0.1802, 0.9926, 0.9528], ["H", "2i", 0.1521, 0.7652, 0.289], ["H", "2i", 0.3175, 0.5986, 0.2219], ["H", "2i", 0.3142, 0.4452, 0.0964], ["H", "2i", 0.3807, 0.1904, 0.067], ["H", "2i", 0.3898, 0.8166, 0.3768], ["H", "2i", 0.4451, 0.6361, 0.5925], ["H", "2i", 0.4567, 0.2376, 0.7754], ["H", "2i", 0.4674, 0.0898, 0.4426], ["H", "2i", 0.4835, 0.5862, 0.78], ["O", "2i", 0.1786, 0.6317, 0.9107], ["N", "2i", 0.1814, 0.2597, 0.8528], ["Br", "2i", 0.2038, 0.2976, 0.5902]], "relaxed_in": "r²SCAN+rVV10", "starting_structure": "a measured one from the Crystallography Open Database"}, "ground_state": {"method": "r²SCAN+rVV10", "program": "dft", "energy_above_hull_meV_per_atom": 256, "band_gap_eV": 1.71, "magnetic_order": "none"}, "notes_on_the_results": {"notes": ["Spin–orbit coupling doesn't change the gap in r²SCAN on this structure, and so is taken not to change HSE06's."]}, "run_times": {"this_property": ["HSE06 single point with band energies (76 atoms, 12 k-points, bands at 7 k-points): 38 s on 32 vCPUs (AMD EPYC).", "r²SCAN single point, 2 runs (76 atoms): 11 s (18 k-points) and 27 s (60 k-points) on 16 vCPUs (AMD EPYC).", "r²SCAN single point with band energies, 2 runs (76 atoms, 18 k-points): 29 s (bands at 64 k-points) and 30 s (bands at 45 k-points) on 16 vCPUs.", "r²SCAN+SOC single point with band energies (76 atoms, 18 k-points, with a search for the band edges over many further k-points): 37 s on 16 vCPUs (AMD EPYC).", "Together these used 56 vCPU-minutes.", "Of these, the runs added for a study of the band edges with spin–orbit coupling (methods run: r²SCAN, r²SCAN+SOC) used 36 vCPU-minutes.", "A calculation may also rest on runs that weren't added for it."]}}